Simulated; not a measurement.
{"series": "MoSe₂ on WSe₂, antiparallel", "what_changes": "the density of added electrons", "about": "These values are gathered from the members' own records, and the series may have further members that aren't given here. A pair of members is compared in the methods that have both. The methods disagree on it if two put it in opposite orders, each by more than any stated margin, and it's otherwise too close to tell if one is within that margin. Signs are counted likewise. A percentage is null where the mean size is within the margin. Agreement between methods doesn't show that they're right.", "quantities": [{"quantity": "the potential's step in the first hollow (AbA BaB), in mV", "methods_and_checks": ["Plane-wave PAW DFT in VASP, for free-standing layers with static nuclei, each in its method's own structure. Each layer's type of structure is assumed, and it may never have been made in that form. A stacking's letters are its planes' sites from the bottom, with capitals for the anions and a space between layers. A step is the electrostatic potential in the vacuum above less that below. With carriers, r²SCAN+rVV10's steps are 38% off those measured in bilayers over one gate, and mostly too high. The atoms are held."], "members": [{"member": "−3×10¹³ electrons/cm²", "r²SCAN+rVV10": -91.9, "LDA": -67.1}, {"member": "−1×10¹³ electrons/cm²", "r²SCAN+rVV10": -56.1, "LDA": -52.0}, {"member": "−0.3×10¹³ electrons/cm²", "r²SCAN+rVV10": -41.4, "LDA": -47.0}, {"member": "0×10¹³ electrons/cm²", "r²SCAN+rVV10": -34.7, "LDA": -44.8}, {"member": "+0.3×10¹³ electrons/cm²", "r²SCAN+rVV10": -59.7, "LDA": -52.1}, {"member": "+1×10¹³ electrons/cm²", "r²SCAN+rVV10": -108.8, "LDA": -67.8}, {"member": "+3×10¹³ electrons/cm²", "r²SCAN+rVV10": -189.4, "LDA": -105.2}], "agreement": {"margin": 0.5, "all methods": {"on_each_member's_sign": {"agree": 7, "disagree": 0}, "on_each_pair's_order": {"agree": 14, "disagree": 7}}, "LDA against r²SCAN+rVV10": {"on_each_member's_sign": {"agree": 7, "disagree": 0}, "on_each_pair's_order": {"agree": 20, "disagree": 0}, "mean_difference": 20.9, "mean_absolute_difference_as_percent_of_the_mean_size": 30.5, "mean_absolute_difference_in_changes_between_members_as_percent_of_their_mean_size": 62.5}}}, {"quantity": "the potential's step in the second hollow (AbA CbC), in mV", "methods_and_checks": ["Plane-wave PAW DFT in VASP, for free-standing layers with static nuclei, each in its method's own structure. Each layer's type of structure is assumed, and it may never have been made in that form. A stacking's letters are its planes' sites from the bottom, with capitals for the anions and a space between layers. A step is the electrostatic potential in the vacuum above less that below. With carriers, r²SCAN+rVV10's steps are 38% off those measured in bilayers over one gate, and mostly too high. The atoms are held."], "members": [{"member": "−3×10¹³ electrons/cm²", "r²SCAN+rVV10": -107.4, "LDA": -90.6}, {"member": "−1×10¹³ electrons/cm²", "r²SCAN+rVV10": -64.0, "LDA": -60.1}, {"member": "−0.3×10¹³ electrons/cm²", "r²SCAN+rVV10": -43.5, "LDA": -47.5}, {"member": "0×10¹³ electrons/cm²", "r²SCAN+rVV10": -33.2, "LDA": -41.5}, {"member": "+0.3×10¹³ electrons/cm²", "r²SCAN+rVV10": -62.8, "LDA": -51.7}, {"member": "+1×10¹³ electrons/cm²", "r²SCAN+rVV10": -127.5, "LDA": -73.3}, {"member": "+3×10¹³ electrons/cm²", "r²SCAN+rVV10": -233.1, "LDA": -121.5}], "agreement": {"margin": 0.5, "all methods": {"on_each_member's_sign": {"agree": 7, "disagree": 0}, "on_each_pair's_order": {"agree": 16, "disagree": 5}}, "LDA against r²SCAN+rVV10": {"on_each_member's_sign": {"agree": 7, "disagree": 0}, "on_each_pair's_order": {"agree": 20}, "mean_difference": 26.5, "mean_absolute_difference_as_percent_of_the_mean_size": 31.3, "mean_absolute_difference_in_changes_between_members_as_percent_of_their_mean_size": 60.2}}}, {"quantity": "the energy of the second hollow (AbA CbC) over the first hollow (AbA BaB), in meV per cell", "methods_and_checks": ["Plane-wave PAW DFT in VASP, for free-standing layers with static nuclei, each in its method's own structure. Each layer's type of structure is assumed, and it may never have been made in that form. A stacking's letters are its planes' sites from the bottom, with capitals for the anions and a space between layers. A step is the electrostatic potential in the vacuum above less that below. With carriers, r²SCAN+rVV10's steps are 38% off those measured in bilayers over one gate, and mostly too high. The atoms are held."], "members": [{"member": "−3×10¹³ electrons/cm²", "r²SCAN+rVV10": 22.08, "LDA": 37.65}, {"member": "−1×10¹³ electrons/cm²", "r²SCAN+rVV10": 21.73, "LDA": 36.69}, {"member": "−0.3×10¹³ electrons/cm²", "r²SCAN+rVV10": 21.56, "LDA": 36.25}, {"member": "0×10¹³ electrons/cm²", "r²SCAN+rVV10": 21.47, "LDA": 36.05}, {"member": "+0.3×10¹³ electrons/cm²", "r²SCAN+rVV10": 21.47, "LDA": 36.2}, {"member": "+1×10¹³ electrons/cm²", "r²SCAN+rVV10": 21.52, "LDA": 36.51}, {"member": "+3×10¹³ electrons/cm²", "r²SCAN+rVV10": 21.94, "LDA": 37.25}]}, {"quantity": "the energy of the bridge over the first hollow (AbA BaB), in meV per cell"}]}